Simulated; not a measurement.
{"formula": "Ta2FeGa3", "space_group": "P6_3/mmc", "property": "electric field gradients and quadrupole couplings", "method": {"name": "r²SCAN", "program": "dft", "known_error": "In our tests on 74 crystals, none a known magnet or with a U, 83 quadrupole couplings lay typically 10% from the measured ones, but small ones can be far off, and in four salts with nearly degenerate d orbitals Fe's Mössbauer splittings were mostly 1.6 to 3 times too large."}, "notes": ["The gradients are for atoms at rest. Vzz is the tensor's principal value of largest size. A coupling is the size of eQVzz/h, for the isotope's tabulated quadrupole moment Q (Stone, IAEA, INDC(NDS)-0833, 2021).", "Spin–orbit coupling is left out, which can move the gradients at and beside Ta. In our tests it moved some heavy elements' by next to nothing, and Bi's in Bi₂Se₃ by over half.", "The gradients are those of the magnetic state, whose order, uneven filling of the orbitals or slight distortion can give a site a gradient or an asymmetry that the structure's symmetry forbids. Where it makes a site's atoms differ, the largest is given. An NQR line leaves out the hyperfine field of that order, which would split it.", "The remaining notes are on the crystal's structure and ground state.", "r²SCAN can give a metal moments that are too large, or that the real one lacks, and can choose the wrong order."], "caution": "Some of these results are doubtful; see the notes after them.", "values": {"sites": {"Ta": {"Vzz_1e21_V_per_m2": 3.21, "asymmetry": 0.0, "isotope": "181Ta", "quadrupole_coupling_size_MHz": 246, "highest_NQR_line_MHz": 52.7}, "Fe": {"Vzz_1e21_V_per_m2": 2.67, "asymmetry": 0.0}, "Ga": {"Vzz_1e21_V_per_m2": -6.1, "asymmetry": 0.39, "Vzz_axis": "along c", "isotope": "69Ga", "quadrupole_coupling_size_MHz": 25.2, "highest_NQR_line_MHz": 12.9}}}, "structure": {"cell": {"a": 5.025, "c": 8.014}, "sites": [["Ta", "4f", "1/3", "2/3", 0.0643], ["Fe", "2a", 0, 0, 0], ["Ga", "6h", 0.8314, 0.6628, 0.25]], "relaxed_in": "r²SCAN", "starting_structure": "a calculated one from the Alexandria database"}, "ground_state": {"method": "r²SCAN", "program": "dft", "energy_above_hull_meV_per_atom": 0, "magnetic_order": "antiferromagnetic"}, "notes_on_the_results": {"notes": ["By Löwdin's projections, Ga's p orbital along the axis of Vzz holds 0.98 electrons, and the two across it 0.77 each on average. These counts move charge from anions to cations, so they compare only between sites with like neighbours, and to about 0.03 electron. In our tests such counts followed large changes of a gradient, but not always those of about 10%.", "At Ta and Fe, a coarser mesh of k-points may change the gradient by up to a quarter, or by 0.04 × 10²¹ V/m² where it is small."]}, "run_times": {"this_property": ["r²SCAN single point with electric field gradients, 2 runs (12 atoms, spin-polarised): 41 s (600 k-points) and 56 s (1,352 k-points) on 16 vCPUs (Intel Xeon).", "r²SCAN single point (12 atoms, 600 k-points, spin-polarised): 55 s on 16 vCPUs (Intel Xeon).", "Together these used 41 vCPU-minutes."]}}